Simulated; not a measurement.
{"formula": "Ca2Fe6P5", "space_group": "I4/mmm", "property": "magnetic moments under pressure", "method": {"name": "r²SCAN, from cells of slightly less and more volume with the shape and atoms relaxed, at 0 K", "program": "dft", "known_error": "In our tests of r²SCAN on three strongly magnetic metals, the net moment's fall with pressure was within 12% of the measured one in two of them, but three times too small in YFe₂, and in 29 crystals whose d ln m/d ln V was 1 or more, another meta-GGA found no magnetic order in half, and typically differed by a factor of two in the rest."}, "notes": ["The remaining notes are on the crystal's structure and ground state.", "r²SCAN puts the magnetic metals Cr, Fe and Co too low in energy beside many of their compounds, so one that has been made can seem unstable, most of all where that element is among its competing phases.", "In square sheets of Fe in tetrahedra, r²SCAN gives moments that are too large, and often a gap. Real crystals with such sheets are mostly metals, with smaller moments or, as in FeSe and LiFeAs, no magnetic order.", "r²SCAN can give a metal moments that are too large, or that the real one lacks, and can choose the wrong order."], "caution": "The crystal's structure or ground state is in some doubt; see the notes after the results.", "structure": {"cell": {"a": 3.776, "c": 28.038}, "sites": [["Ca", "4e", 0, 0, 0.1494], ["Fe", "4d", 0, 0.5, 0.25], ["Fe", "8g", 0, 0.5, 0.0472], ["P", "2a", 0, 0, 0], ["P", "4e", 0, 0, 0.2942], ["P", "4e", 0, 0, 0.4068]], "relaxed_in": "r²SCAN", "starting_structure": "a calculated one from the Open Quantum Materials Database"}, "values": {"log_moment_slope_with_log_volume": 1.3, "hydrostatic_bulk_modulus_GPa": 59.3}, "ground_state": {"method": "r²SCAN", "program": "dft", "energy_above_hull_meV_per_atom": 44, "magnetic_order": "antiferromagnetic"}, "notes_on_the_results": {"notes": ["With 2% less and more volume (steps of 0.02 in ln V), and the shape and atoms relaxed, in the same magnetic order, the pressure changes by +1.20 and −1.17 GPa, which is a bulk modulus of 59.3 GPa. Each 1% of volume changes a by 0.16% and c by 0.69%.", "The integral of the spin density's size, which is 1.22 μB per atom, changes by −2.64% when squeezed and by +2.54% when stretched, so d ln m/d ln V is 1.30.", "The remaining notes are on the crystal's structure and ground state.", "In its magnetic order, a distortion strains the crystal by up to 2.1%, which is averaged out in the structure that is given."]}, "run_times": {"this_property": ["r²SCAN relaxation in a fixed cell, 8 runs (26 atoms, 240 k-points, spin-polarised): from 55 s (2 steps) to 2.2 min (3 steps) on 16 vCPUs, summing to 11 min."]}}